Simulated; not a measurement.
{"formula": "InAl7N8", "space_group": "Cm", "property": "a dopant's or impurity's charge states, levels and formation energy", "of": {"defect": "Pb on In's site"}, "series": ["Guests on In's site in InAl7N8 (Cm)", "Pb on In's site in different crystals"], "results": {"r²SCAN": {"method": {"name": "r²SCAN supercell at one k-point, searched from several starting structures in PBEsol, corrected for its size, and set against HSE06's band edges, with the energies of the states that are stable or nearly so from a larger supercell of 128 atoms", "program": "VASP 6.6.1 for the supercells and the alignment of the band edges, and our DFT code for the host's permittivities, gap in HSE06 and competing phases, with our own scripts for the search, the relaxations and the size correction", "known_error": "As it's run here, 16 levels of single donors were 0.12 eV from measured ones on average, or 39% of their mean depth. It gave no value for 4 more, which may be the harder ones. The tests of the method as it's run here weren't blind: the calculation, and our rules for which values count, were refined after results on those cases had been seen, though nothing was fitted to them. With earlier builds and no larger supercell, a blind test missed our pass mark on 20 donors, whose depths were 0.15 eV from measured ones on average (75% of the mean depth). Formation energies were checked only for 8 interstitial 3d metals in Si, and were 0.43 eV (16%) from measured ones on average, and mostly too low.", "formation_energies": "They are VASP's, all shifted by under 0.01 eV, which is our DFT code's difference from it on single points at a charge of +1, each with its own elements. That is because VASP's PAW files here are lighter."}, "values": {"host_band_gap_in_HSE06_eV": 4.53, "stable_charges": [1, 0, -1], "transition_levels": [{"charges": "+1/0", "above_valence_band_eV": 3.46, "below_conduction_band_eV": 1.07}, {"charges": "0/-1", "above_valence_band_eV": 3.77, "below_conduction_band_eV": 0.76}], "formation_energy_with_fermi_level_at_valence_band_top_eV": {"+1": 0.12, "0": 3.58, "-1": 7.34}, "formation_energy_with_fermi_level_in_mid_gap_eV": 2.38, "growth_for_these_energies": {"chemical_potentials_from_elements_at_0_K_eV": {"Pb": 0.0, "In": 0.0}, "in_equilibrium_with": ["the phases into which the crystal would decompose, in its place", "elemental In", "elemental Pb", "solid InN from the Materials Project"]}, "unpaired_electrons": {"+1": 0, "0": 1, "-1": 0}}, "bader_charges": {"method": "Bader's partition of r²SCAN's density in our DFT code, on VASP's structures and spins, in units of e. They are usually much smaller than formal charges.", "by_the_cell's_charge": {"+1": {"guest": 1.59, "atom_that_it_replaces": 1.54, "nearest_neighbours": [{"element": "N", "count": 4, "mean_charge": -2.09, "in_the_perfect_crystal": -2.27}]}, "0": {"guest": 1.2, "atom_that_it_replaces": 1.54, "nearest_neighbours": [{"element": "N", "count": 4, "mean_charge": -2.18, "in_the_perfect_crystal": -2.27}]}, "−1": {"guest": 0.91, "atom_that_it_replaces": 1.54, "nearest_neighbours": [{"element": "N", "count": 4, "mean_charge": -2.3, "in_the_perfect_crystal": -2.27}]}}}, "second_code": {"method": "Our DFT code repeated the stable states in r²SCAN as single points on VASP's structures and spins, with its own PAW files and its own energies of the elements. It then searched each for a lower electronic state, with the spin free and the atoms held. The structures, the band edges, any change in a larger supercell and any hydrogen-like estimate are taken from the first calculation, so those aren't checked.", "levels_above_valence_band": {"(+1/0)": {"VASP_eV": 3.46, "dft_eV": 3.47, "difference_as_percent_of_the_gap": 0.3}, "(0/−1)": {"VASP_eV": 3.77, "dft_eV": 3.77, "difference_as_percent_of_the_gap": 0.0}}, "formation_energy_from_the_elements_in_mid_gap": {"VASP_eV": 2.38, "dft_eV": 2.38, "difference_as_percent": 0.0}, "search_by_charge": {"+1": "It found no state more than 0.05 eV lower.", "0": "It found no state more than 0.05 eV lower.", "−1": "It found no state more than 0.05 eV lower."}}, "g0w0": {"method": "Our DFT code ran G₀W₀ from r²SCAN, without spin–orbit coupling, on the host's own cell, with a k-mesh of 3×3×3, and on the defect's closed shells, with the supercell's 64 sites and one k-point. A closed shell's quasiparticle gives the level with the atoms held, and our own code corrects that for the cell's size, taking its charge as a point. VASP's energy of the relaxation that follows is added where an electron leaves, and subtracted where one arrives. A level that takes several electrons at once is the mean of its steps. These levels weren't converged in the cell's size or checked against measurements, and a d or f level can depend strongly on the functional from which G₀W₀ starts.", "host's_gap_eV": 5.17, "levels": {"(+1/0)": {"r²SCAN's_level_as_percent_of_HSE06's_gap": 76, "G₀W₀'s_level_above_its_valence_band_eV": 3.71, "as_percent_of_its_gap": 72, "steps": [{"from_charge": 1, "to_charge": 0, "G₀W₀'s_level_with_the_atoms_held_eV": 4.51, "r²SCAN's_relaxation_energy_eV": 0.8}]}, "(0/−1)": {"r²SCAN's_level_as_percent_of_HSE06's_gap": 83, "G₀W₀'s_level_above_its_valence_band_eV": 3.93, "as_percent_of_its_gap": 76, "steps": [{"from_charge": -1, "to_charge": 0, "G₀W₀'s_level_with_the_atoms_held_eV": 2.86, "r²SCAN's_relaxation_energy_eV": 1.03, "change_in_a_larger_supercell_eV": 0.04}]}}}}, "HSE06": {"method": {"name": "HSE06 supercell at one k-point, with the atoms relaxed from where r²SCAN left them after a search in PBEsol, and corrected for its size, with r²SCAN's changes of energy in a larger supercell of 128 atoms", "program": "Our DFT code, after the semilocal runs in VASP 6.6.1, with our own scripts for the search, the relaxations and the size correction", "known_error": "As it's run here, 19 levels of single donors were 0.10 eV from measured ones on average, or 32% of their mean depth. It gave no value for 1 more, which may be the harder ones. The tests of the method as it's run here weren't blind: the calculation, and our rules for which values count, were refined after results on those cases had been seen, though nothing was fitted to them. With an earlier build of VASP, no larger supercell and the atoms held, a blind test missed our pass mark on 20 donors, whose depths were 0.13 eV from measured ones on average (59% of the mean depth)."}, "values": {"host_band_gap_eV": 4.54, "stable_charges": [1, 0, -1], "transition_levels": [{"charges": "+1/0", "above_valence_band_eV": 3.51, "below_conduction_band_eV": 1.03}, {"charges": "0/-1", "above_valence_band_eV": 3.67, "below_conduction_band_eV": 0.87}], "capture_of_a_carrier": {"charge_before": 0, "captures": "hole", "zero_phonon_line_eV": 3.51, "relaxation_energy_eV": 0.85, "mean_phonon_energy_meV": 74, "huang_rhys_factor": 11.5, "classical_barrier_to_nonradiative_capture_eV": 2.07, "emission_peak_if_radiative_eV": 2.66, "emission_width_at_300_K_eV": 0.63}}}, "DD-RSH-CAM": {"method": {"name": "DD-RSH-CAM supercell at one k-point, with the atoms relaxed from where r²SCAN left them after a search in PBEsol, and corrected for its size, with r²SCAN's changes of energy in a larger supercell of 128 atoms", "program": "Our DFT code, after the semilocal runs in VASP 6.6.1, with our own scripts for the search, the relaxations and the size correction", "known_error": "As it's run here, 20 levels of single donors were 0.15 eV from measured ones on average, or 50% of their mean depth, and mostly too deep. The tests of the method as it's run here weren't blind: the calculation, and our rules for which values count, were refined after results on those cases had been seen, though nothing was fitted to them. With an earlier build of VASP, no larger supercell and the atoms held, a blind test missed our pass mark on 17 donors, whose depths were 0.19 eV from measured ones on average (79% of the mean depth)."}, "values": {"host_band_gap_eV": 5.22, "stable_charges": [1, 0, -1], "transition_levels": [{"charges": "+1/0", "above_valence_band_eV": 4.1, "below_conduction_band_eV": 1.12}, {"charges": "0/-1", "above_valence_band_eV": 4.28, "below_conduction_band_eV": 0.93}], "capture_of_a_carrier": {"charge_before": 0, "captures": "hole", "zero_phonon_line_eV": 4.1, "relaxation_energy_eV": 0.87, "mean_phonon_energy_meV": 75, "huang_rhys_factor": 11.6, "classical_barrier_to_nonradiative_capture_eV": 3.0, "emission_peak_if_radiative_eV": 3.23, "emission_width_at_300_K_eV": 0.63}}}}, "formation_energy_from_the_elements_in_mid_gap": {"about": "The guest comes from its element at 0 K, and any atom that it replaces returns to its own, so no compound limits their chemical potentials. The Fermi level is in the middle of HSE06's gap, and each method has its own lowest charge there. The elements have r²SCAN's structures and magnetic orders in each method, but for weak moments and moves worth under 0.05 eV, and any change that r²SCAN found in a larger supercell is added in each. Unless it's noted otherwise, the r²SCAN and rev-vdW-DF2 values are VASP's, shifted by our DFT code's difference from it on single points in r²SCAN. The HSE06 value comes from the same code and supercells as its levels, with no dispersion forces. The rev-vdW-DF2 value comes from single points in VASP on r²SCAN's structures and spins, at each charge within 0.5 eV of the lowest in r²SCAN. HSE06's and rev-vdW-DF2's formation energies haven't been checked against measurements.", "r²SCAN": {"program": "VASP, shifted towards our DFT code", "charge": 1, "energy_eV": 2.38}, "HSE06": {"program": "our DFT code", "charge": 1, "energy_eV": 2.4, "by_charge_with_fermi_level_at_valence_band_top_eV": {"+1": 0.13, "0": 3.64, "−1": 7.32}}, "rev-vdW-DF2": {"program": "VASP, shifted towards our DFT code", "charge": 1, "energy_eV": 2.27}, "agreement": {"on_the_sign": "they agree", "spread_eV": 0.13, "spread_as_percent_of_the_mean_size": 6}}, "explaining_quantities": {"about": "These are for the first supercell, and the charges that came out stable, except those whose energy is only an estimate. Each functional relaxes from the last one's structure, and stops once it's predicted to gain under 8 meV more (16 in r²SCAN, after its first step), so distances may be a few hundredths of an Å off its own minimum, or still the last one's. One k-point can split bonds that should be equal, by as much as 6% for a soft centre in a narrow gap, and so a splitting of that size doesn't show a real distortion. A guest's move off its site may be false too. Orbitals are Kohn–Sham ones at the supercell's one k-point, which misses the band edges, and count from that functional's own valence-band top with no correction for the cell's charge, so they aren't transition levels. The nearest atoms needn't all be bonded.", "host_band_edges_on_r²SCAN's_structure_with_the_mean_potentials_aligned": {"r²SCAN": {"valence_band_top_eV": 0.0, "conduction_band_bottom_eV": 3.81}, "HSE06": {"valence_band_top_eV": -0.63, "conduction_band_bottom_eV": 3.9}}, "host_static_permittivity_in_r²SCAN_principal_values": [8.3, 8.3, 9.5], "r²SCAN": {"moments_and_shares": "within VASP's atomic spheres", "nearest_atoms_of_the_replaced_atom_Å": {"N": [2.08, 2.08, 2.09, 2.11]}, "by_charge": {"+1": {"no_atom_moved_in_this_functional": true, "nearest_atoms_Å": {"N": [2.1, 2.1, 2.1, 2.13]}, "guest_off_its_site_Å": 0.01, "largest_move_of_a_host_atom_Å": 0.04, "the_cell's_moment_μB": 0, "highest_filled_orbital": {"eV": -0.19, "percent_on_the_guest": 0}, "lowest_empty_orbital": {"eV": 3.42, "percent_on_the_guest": 27}}, "0": {"nearest_atoms_Å": {"N": [2.2, 2.2, 2.23, 2.29]}, "guest_off_its_site_Å": 0.06, "largest_move_of_a_host_atom_Å": 0.23, "the_cell's_moment_μB": 1, "moment_on_the_guest_μB": 0.14, "highest_filled_orbital": {"eV": 2.62, "percent_on_the_guest": 27}, "lowest_empty_orbital": {"eV": 3.44, "percent_on_the_guest": 27}}, "-1": {"nearest_atoms_Å": {"N": [2.25, 2.25, 2.27, 2.61]}, "guest_off_its_site_Å": 0.14, "largest_move_of_a_host_atom_Å": 0.63, "the_cell's_moment_μB": 0, "highest_filled_orbital": {"eV": 2.27, "percent_on_the_guest": 26}, "lowest_empty_orbital": {"eV": 4.8, "percent_on_the_guest": 6}}}}, "HSE06": {"moments_and_shares": "Hirshfeld's and Voronoi's, in our DFT code", "nearest_atoms_of_the_replaced_atom_Å": {"N": [2.08, 2.08, 2.08, 2.11]}, "by_charge": {"+1": {"nearest_atoms_Å": {"N": [2.09, 2.09, 2.09, 2.12]}, "guest_off_its_site_Å": 0.01, "largest_move_of_a_host_atom_Å": 0.04, "the_cell's_moment_μB": 0, "highest_filled_orbital": {"eV": -0.2, "percent_on_the_guest": 0}, "lowest_empty_orbital": {"eV": 4.43, "percent_on_the_guest": 24}}, "0": {"nearest_atoms_Å": {"N": [2.18, 2.18, 2.2, 2.27]}, "guest_off_its_site_Å": 0.07, "largest_move_of_a_host_atom_Å": 0.21, "the_cell's_moment_μB": 1, "moment_on_the_guest_μB": 0.2, "highest_filled_orbital": {"eV": 2.99, "percent_on_the_guest": 25}, "lowest_empty_orbital": {"eV": 4.41, "percent_on_the_guest": 22}}, "-1": {"nearest_atoms_Å": {"N": [2.22, 2.22, 2.25, 2.59]}, "guest_off_its_site_Å": 0.14, "largest_move_of_a_host_atom_Å": 0.63, "the_cell's_moment_μB": 0, "highest_filled_orbital": {"eV": 2.49, "percent_on_the_guest": 23}, "lowest_empty_orbital": {"eV": 5.55, "percent_on_the_guest": 6}}}}, "DD-RSH-CAM": {"moments_and_shares": "Hirshfeld's and Voronoi's, in our DFT code", "nearest_atoms_of_the_replaced_atom_Å": {"N": [2.08, 2.08, 2.08, 2.11]}, "by_charge": {"+1": {"nearest_atoms_Å": {"N": [2.08, 2.09, 2.09, 2.11]}, "guest_off_its_site_Å": 0.01, "largest_move_of_a_host_atom_Å": 0.04, "the_cell's_moment_μB": 0, "highest_filled_orbital": {"eV": -0.2, "percent_on_the_guest": 0}, "lowest_empty_orbital": {"eV": 5.4, "percent_on_the_guest": 22}}, "0": {"nearest_atoms_Å": {"N": [2.17, 2.18, 2.2, 2.27]}, "guest_off_its_site_Å": 0.07, "largest_move_of_a_host_atom_Å": 0.21, "the_cell's_moment_μB": 1, "moment_on_the_guest_μB": 0.18, "highest_filled_orbital": {"eV": 3.15, "percent_on_the_guest": 26}, "lowest_empty_orbital": {"eV": 5.43, "percent_on_the_guest": 21}}, "-1": {"nearest_atoms_Å": {"N": [2.22, 2.22, 2.24, 2.61]}, "guest_off_its_site_Å": 0.14, "largest_move_of_a_host_atom_Å": 0.64, "the_cell's_moment_μB": 0, "highest_filled_orbital": {"eV": 2.67, "percent_on_the_guest": 24}, "lowest_empty_orbital": {"eV": 6.33, "percent_on_the_guest": 5}}}}}, "structure": {"host": {"relaxed_in": "r²SCAN", "relaxed_by": "our DFT code", "cell": {"a": 10.17, "b": 6.315, "c": 7.464, "beta": 132.77}, "sites": [["In", "2a", 0, 0, 0], ["Al", "2a", 0.0872, 0, 0.6678], ["Al", "2a", 0.5008, 0, 0.0076], ["Al", "2a", 0.5767, 0, 0.6676], ["Al", "4b", 0.2497, 0.2528, 0.5039], ["Al", "4b", 0.3373, 0.2498, 0.1753], ["N", "2a", 0.2086, 0, 0.0022], ["N", "2a", 0.277, 0, 0.6695], ["N", "2a", 0.6919, 0, 0.0059], ["N", "2a", 0.7506, 0, 0.6437], ["N", "4b", 0.0273, 0.2674, 0.1858], ["N", "4b", 0.439, 0.2528, 0.5054]], "starting_structure": "an ordered model of a disordered alloy, made by putting other elements into a structure from the Materials Project or the Crystallography Open Database and relaxing it with the learned potential PET-OMat"}, "defect_in_r²SCAN": {"supercell_vectors_Å": [[-5.07, 6.315, 5.478], [5.07, 6.315, -5.478], [-5.1, 6.315, -5.481]], "the_16_nearest_atoms_from_the_guest_by_charge_Å": {"+1": [["N", -0.67, 1.7, 1.03], ["N", -0.67, -1.7, 1.03], ["N", -0.73, 0.0, -1.97], ["N", 2.13, 0.0, 0.03], ["N", -3.15, 0.0, 0.04], ["Al", -0.02, 1.58, -2.73], ["Al", -0.02, -1.59, -2.73], ["Al", 2.56, 1.6, 0.99], ["Al", -2.57, -1.59, 0.97], ["Al", -2.58, 1.59, 0.98], ["Al", 2.6, 0.0, -1.84], ["Al", -0.02, 3.18, 0.04], ["Al", 2.56, -1.6, 0.99], ["Al", -0.02, -3.19, 0.04], ["Al", 0.0, 1.59, 2.79], ["Al", -2.65, 0.0, -1.82]], "0": [["N", -0.76, 1.74, 1.1], ["N", -0.76, -1.75, 1.1], ["N", -0.87, 0.0, -2.05], ["N", 2.29, 0.0, 0.06], ["Al", -0.09, 1.57, -2.71], ["Al", -0.09, -1.57, -2.71], ["Al", 2.57, 0.0, -1.8], ["Al", -0.08, 3.17, 0.09], ["Al", -0.08, -3.17, 0.09], ["Al", 2.54, 1.59, 1.02], ["Al", 2.54, -1.6, 1.02], ["N", -3.22, 0.0, 0.07], ["Al", -2.63, -1.58, 1.01], ["Al", -2.63, 1.58, 1.01], ["Al", -0.06, 1.6, 2.82], ["Al", -0.06, -1.61, 2.82]], "-1": [["N", -0.9, 1.74, 1.1], ["N", -0.9, -1.74, 1.1], ["N", -1.0, 0.0, -2.04], ["N", 2.61, 0.0, 0.03], ["Al", 2.52, 0.0, -1.82], ["Al", -0.2, -1.55, -2.7], ["Al", -0.2, 1.55, -2.7], ["Al", 2.5, -1.59, 1.01], ["Al", 2.5, 1.59, 1.01], ["Al", -0.19, -3.13, 0.09], ["Al", -0.19, 3.13, 0.09], ["Al", -0.17, -1.6, 2.79], ["Al", -0.17, 1.6, 2.79], ["Al", -2.75, -1.56, 0.99], ["Al", -2.75, 1.56, 0.99], ["Al", -2.84, 0.0, -1.78]]}}}, "notes": {"on all the methods": ["Charges from +1 to −1 were calculated, in a supercell of 64 atoms whose images lie 9.8 Å apart. There, at one mean-value k-point, away from Γ, VASP relaxed 27 defect structures with PBEsol, and then, with r²SCAN, the best at each charge that the defect held. A relaxation stops, often at its first step in the second functional, once it is predicted to gain under 4 meV more in the first or 8 meV in the second (16 after its first step), and that gain is counted. One that runs out of steps may have up to 50 meV left. The size correction (after Kumagai and Oba) uses a static permittivity of 8.3 to 9.5 by axis. Of the structures in PBEsol, 12 began from random distortions, at charges of +1, 0 and −1. Where PBEsol left other forms near the best there, the lowest few were relaxed in r²SCAN too. Last, two in PBEsol began from the best structure of a nearby charge. That stage found no clearly lower state that is counted.", "Spin–orbit coupling is left out, and could move a level in the 6p shell of Pb by half an eV or more, though hardly one in its 6s shell.", "Only the nearest neighbours are listed, so longer bonds may be left out.", "Every value leaves out spin–orbit coupling, which in r²SCAN hardly changes the host's gap.", "The host was relaxed with its symmetry kept. On a coarser k-mesh that both codes took, VASP's gap with the supercell's PAW files differs from our DFT code's in HSE06 by −0.011 eV (−0.2%), and in DD-RSH-CAM by −0.041 eV (−0.8%). The conduction-band bottom is set by our DFT code's gap, so depths below it from VASP's cells would change by as much against VASP's own.", "DD-RSH-CAM's share of exact exchange comes from the electronic permittivity in r²SCAN, and wasn't made self-consistent. Fitted to the screening in the random-phase approximation on r²SCAN's bands, its inverse range is 1.43 Å⁻¹.", "The search can still miss a lower structure. In 91 settled defects of a random sample, twelve further random starting structures at each charge that they held lowered the least energy at some Fermi level by over 0.1 eV in 11, in r²SCAN's first supercell. The median of those falls was 0.4 eV (17% of the gap), and the largest 1.9 eV. Counting unstable charges too, 27 of 424 states fell by over 0.1 eV. This record's values include no such further random structures.", "To scale any error here, 0.1 eV is 2.2% of this crystal's gap in HSE06. The tests and other runs of ours that the methods' notes cite mostly used earlier builds of the programs."], "on r²SCAN": ["Aligned by the mean electrostatic potential, HSE06's valence-band top lies 0.63 eV below r²SCAN's, and its conduction-band bottom 0.09 eV above r²SCAN's, whose gap is 3.81 eV with the supercell's settings. Unless it is said below, a deep level stays put while those edges move, so its depth changes by that edge's shift.", "With r²SCAN, VASP also relaxed the states that are stable or nearly so in a larger supercell, of 128 atoms whose images lie 12.0 Å apart, and corrected them likewise. That changed their energies by −0.02 eV at +1, −0.02 eV at 0 and +0.02 eV at −1. The results include those changes, while the structures and the relaxation that follows a capture are the first cell's. Any other charge takes the change of the nearest one that was repeated.", "At a charge of +1, it has 4 N at 2.10 to 2.13 Å, where In had 4 N at 2.08 to 2.11 Å. At a charge of 0, with one unpaired electron and 89% of the atoms' spin on four N and one Pb, it has 4 N at 2.20 to 2.29 Å, where In had 4 N at 2.08 to 2.11 Å. At a charge of −1, it has 4 N at 2.25 to 2.61 Å, where In had 4 N at 2.08 to 2.11 Å.", "By these energies the crystal can't form from N₂ at 1000 K and 1 bar (−1.03 eV for N), so, of the growths that its competing phases allow, the one that needs the least of that gas is taken, whether or not it is the best. These energies put the crystal 45 meV per atom above its competing phases of other formulas, so it is taken as level with them, which narrows the chemical potentials' range or fixes them.", "The atoms then move, by 1.4 amu^½ Å in mass-weighted distance, and give 0.86 eV to phonons, so the emission peaks at 2.60 eV. Of that relaxation, 0.22 eV is the correction for the cell's size, mostly for the ions' polarisation beyond it. The motion and its forces are only those within the cell. By the forces that set off that motion, the phonons' mean energy is 71 meV, and so the Huang–Rhys factor is 12. That makes the band 0.58 eV wide at half its height in the cold, and 0.62 eV at 300 K. The two states' parabolas cross 2.0 eV up, which is the classical barrier to capture without light. Any error in HSE06's gap passes into these energies. Stiff modes rule the phonons' mean energy, so the Huang–Rhys factor is a lower bound. In our tests of an earlier version of this method in GaN, emission peaks were 0.15 to 0.9 eV too low, or 4 to 26% of its gap.", "HSE06 often makes so wide a gap too narrow, by a few tenths of an eV or, in the widest, by over 2 eV, so levels may lie further from one edge or both than is given, and one just inside the true gap may be missed. The edges' error also passes into the formation energies of charged states, and of those with a shallow or localised carrier.", "The chemical potentials rest on energies at 0 K in r²SCAN, by our DFT code, of the elements, the host and any competing phases, each relaxed within its symmetry and searched for lower magnetic states in small cells. Those phases were picked from lists of known and predicted crystals by earlier calculations and learned potentials' estimates, so one may have been missed. Unmeasured cells that seem to be only the host with a little of the guest weren't counted."], "on HSE06": ["Our DFT code then relaxed the perfect cell and three of the defect's structures in HSE06, on the same lattice. The perfect cell's atoms moved by up to 0.01 Å, which gained 0.01 eV, and the defect's structures were given the same moves beforehand. The valence-band top and the gap of 4.54 eV are HSE06's by our DFT code for the crystal's own cell, whose atoms were relaxed likewise, but on a k-mesh and with its symmetry kept. That widened the gap by 0.01 eV.", "At each structure's end our DFT code searched for a lower electronic state, with the net spin free. The atoms were held in that search, so it can miss a state that is lower only once they have moved. For the states that count it found none more than 0.03 eV lower.", "With r²SCAN, VASP also relaxed the states that are stable or nearly so in a larger supercell, of 128 atoms whose images lie 12.0 Å apart, and corrected them likewise. That changed their energies by −0.02 eV at +1, −0.02 eV at 0 and +0.02 eV at −1. HSE06 wasn't run in that cell, and its energies at those charges are given the same changes. Any other charge takes the change of the nearest one that was repeated.", "As the Fermi level rises through the gap, the defect's charge goes from +1 to 0, then −1. (+1/0) lies 3.51 eV above the valence-band top and 1.03 eV below the conduction-band bottom. (0/−1) lies 3.67 eV above the valence-band top and 0.87 eV below the conduction-band bottom.", "At a charge of +1, it has 4 N at 2.09 to 2.12 Å, where In had 4 N at 2.07 to 2.10 Å. At a charge of 0, with one unpaired electron and 81% of the atoms' spin on four N and one Pb, it has 4 N at 2.18 to 2.27 Å, where In had 4 N at 2.07 to 2.10 Å. At a charge of −1, it has 4 N at 2.22 to 2.59 Å, where In had 4 N at 2.07 to 2.10 Å.", "The defect's own relaxation in HSE06 gained 0.00 eV at +1, 0.01 eV at 0 and 0.01 eV at −1.", "At a charge of 0 the defect can capture a hole from the valence-band top, which frees 3.51 eV. The atoms then move, by 1.4 amu^½ Å in mass-weighted distance, and give 0.85 eV to phonons, so the emission peaks at 2.66 eV. Of that relaxation, 0.23 eV is the correction for the cell's size, mostly for the ions' polarisation beyond it. The motion and its forces are only those within the cell. By the forces that set off that motion, the phonons' mean energy is 74 meV, and so the Huang–Rhys factor is 11. That makes the band 0.59 eV wide at half its height in the cold, and 0.63 eV at 300 K. The two states' parabolas cross 2.1 eV up, which is the classical barrier to capture without light. Any error in HSE06's gap passes into these energies. Stiff modes rule the phonons' mean energy, so the Huang–Rhys factor is a lower bound. This hybrid's light, as it's calculated here, wasn't checked against measurement.", "The charge 0 is stable by only 0.08 eV, which is within this method's error, so it may not be stable at all. HSE06 often makes so wide a gap too narrow, by a few tenths of an eV or, in the widest, by over 2 eV, so levels may lie further from one edge or both than is given, and one just inside the true gap may be missed."], "on DD-RSH-CAM": ["Our DFT code then relaxed the perfect cell and three of the defect's structures in DD-RSH-CAM, on the same lattice. The perfect cell's atoms moved by up to 0.01 Å, which gained 0.01 eV, and the defect's structures were given the same moves beforehand. The valence-band top and the gap of 5.22 eV are DD-RSH-CAM's by our DFT code for the crystal's own cell, whose atoms were relaxed likewise, but on a k-mesh and with its symmetry kept. That widened the gap by 0.01 eV. DD-RSH-CAM's share of exact exchange falls from 100% at short range to 22% at long range, which is the inverse of the crystal's electronic permittivity, and is half way between at 0.3 Å.", "At each structure's end our DFT code searched for a lower electronic state, with the net spin free. The atoms were held in that search, so it can miss a state that is lower only once they have moved. For the states that count it found none more than 0.03 eV lower.", "With r²SCAN, VASP also relaxed the states that are stable or nearly so in a larger supercell, of 128 atoms whose images lie 12.0 Å apart, and corrected them likewise. That changed their energies by −0.02 eV at +1, −0.02 eV at 0 and +0.02 eV at −1. DD-RSH-CAM wasn't run in that cell, and its energies at those charges are given the same changes. Any other charge takes the change of the nearest one that was repeated.", "As the Fermi level rises through the gap, the defect's charge goes from +1 to 0, then −1. (+1/0) lies 4.10 eV above the valence-band top and 1.12 eV below the conduction-band bottom. (0/−1) lies 4.28 eV above the valence-band top and 0.93 eV below the conduction-band bottom.", "That puts (+1/0) 1.07 eV and (0/−1) 0.76 eV below HSE06's conduction-band bottom.", "At a charge of +1, it has 4 N at 2.08 to 2.11 Å, where In had 4 N at 2.07 to 2.11 Å. At a charge of 0, with one unpaired electron and 82% of the atoms' spin on four N and one Pb, it has 4 N at 2.17 to 2.27 Å, where In had 4 N at 2.07 to 2.11 Å. At a charge of −1, it has 4 N at 2.22 to 2.61 Å, where In had 4 N at 2.07 to 2.11 Å.", "The defect's own relaxation in DD-RSH-CAM gained 0.00 eV at +1, 0.02 eV at 0 and 0.02 eV at −1.", "At a charge of 0 the defect can capture a hole from the valence-band top, which frees 4.10 eV. The atoms then move, by 1.4 amu^½ Å in mass-weighted distance, and give 0.87 eV to phonons, so the emission peaks at 3.23 eV. Of that relaxation, 0.23 eV is the correction for the cell's size, mostly for the ions' polarisation beyond it. The motion and its forces are only those within the cell. By the forces that set off that motion, the phonons' mean energy is 75 meV, and so the Huang–Rhys factor is 12. That makes the band 0.60 eV wide at half its height in the cold, and 0.63 eV at 300 K. The two states' parabolas cross 3.0 eV up, which is the classical barrier to capture without light. Any error in DD-RSH-CAM's gap passes into these energies. Stiff modes rule the phonons' mean energy, so the Huang–Rhys factor is a lower bound. This hybrid's light, as it's calculated here, wasn't checked against measurement.", "The charge 0 is stable by only 0.09 eV, which is within this method's error, so it may not be stable at all."]}, "run_times": ["HSE06 single point, with a search for lower states, in our DFT code, 2 runs (64 atoms): 89 s each on 8 vCPUs (AMD EPYC, Intel Xeon).", "HSE06 relaxation, with a search for lower states, in our DFT code, 4 runs (64 atoms): 68 to 816 s each on 8 vCPUs (AMD EPYC, Intel Xeon).", "HSE06 band edges of the host in our DFT code (16 atoms): 20 s on 16 vCPUs (AMD EPYC).", "HSE06 relaxation of the host's own cell in our DFT code (16 atoms): 82 s on 8 vCPUs (Intel Xeon).", "HSE06 band edges of the host in our DFT code (16 atoms): 69 s on 8 vCPUs (Intel Xeon).", "DD-RSH-CAM single point, with a search for lower states, in our DFT code, 2 runs (64 atoms): 70 to 201 s each on 8 vCPUs (AMD EPYC).", "DD-RSH-CAM relaxation, with a search for lower states, in our DFT code, 4 runs (64 atoms): 85 to 947 s each on 8 vCPUs (AMD EPYC, Intel Xeon).", "DD-RSH-CAM band edges of the host in our DFT code (16 atoms): 29 s on 16 vCPUs (AMD EPYC).", "DD-RSH-CAM relaxation of the host's own cell in our DFT code (16 atoms): 123 s on 8 vCPUs (Intel Xeon).", "DD-RSH-CAM band edges of the host in our DFT code (16 atoms): 55 s on 8 vCPUs (Intel Xeon).", "HSE06 single point of a reference in our DFT code, 2 runs (1 atoms): 24 to 34 s each on 8 vCPUs (AMD EPYC).", "r²SCAN single point, with a search for lower states, in our DFT code, 4 runs (64 atoms): 17 to 95 s each on 8 vCPUs (AMD EPYC, Intel Xeon).", "r²SCAN single point of a reference in our DFT code, 2 runs (1 atoms): 3 to 5 s each on 8 vCPUs (AMD EPYC).", "G₀W₀ of the host in our DFT code (16 atoms): 14 s on 16 vCPUs (AMD EPYC).", "G₀W₀ of a doped supercell in our DFT code, 2 runs (64 atoms): 71 to 255 s each on 16 vCPUs (AMD EPYC, Intel Xeon)."]}